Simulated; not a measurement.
{"formula": "SrPdZn4", "space_group": "Pmma", "property": "Bader charges", "method": {"name": "r²SCAN, with Bader's analysis of the density", "program": "our DFT code", "known_error": "In our tests on over 100 crystals, our DFT code's and VASP's mean charges of an element differed by 0.01 e in the median, and by about 0.3 e at most, in perchlorates, where our DFT code's match a calculation with all the electrons."}, "notes": ["Sites are numbered by element in the order of the structure's list, and are given only where an element's atoms differ by 0.05 e or more.", "A Bader charge is not an oxidation state: in a salt it's usually smaller, and in an alloy it also counts how the atoms share the space.", "Our own script averages the atoms' charges, and gives any maximum of the density on a bond between two like atoms of a non-metal or metalloid to those atoms.", "Electrons between the atoms, as in an electride, count as an atom's unless the density has a maximum there."], "values": {"mean_charges_e": {"Sr": 1.35, "Pd": -0.94, "Zn": -0.1}, "charges_of_unlike_sites_e": {"Zn1": 0.14, "Zn2": -0.12, "Zn3": -0.22}, "mean_basin_volumes_Å3": {"Sr": 20.7, "Pd": 21.6, "Zn": 18.9}}, "structure": {"cell": {"a": 7.783, "b": 4.085, "c": 7.431}, "sites": [["Sr", "2e", 0.25, 0, 0.4009], ["Pd", "2e", 0.25, 0, 0.801], ["Zn", "2a", 0, 0, 0], ["Zn", "2f", 0.25, 0.5, 0.0564], ["Zn", "4j", 0.0505, 0.5, 0.7544]], "relaxed_in": "r²SCAN", "starting_structure": "a calculated one from the Alexandria database"}, "ground_state": {"method": "r²SCAN", "program": "our DFT code", "energy_above_hull_meV_per_atom": 90, "magnetic_order": "none"}, "run_times": {"this_property": ["Our DFT code, r²SCAN single point with Bader charges (12 atoms, 360 k-points): 56 s on 4 vCPUs (AMD EPYC)."]}}